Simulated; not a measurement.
{"formula": "BaAl2Te4", "space_group": "P4/nbm", "property": "band gap", "method": {"name": "HSE06, without phonons or spin–orbit coupling, but for the values that name the coupling", "program": "dft", "known_error": "In our tests on 150 semiconductors to which it gave 1 to 4 eV, HSE06 missed the measured gap by 0.3 eV on average, and was up to about 1 eV too narrow in ionic ones."}, "notes": ["The change that spin–orbit coupling makes to the gap is from HSE06 made self-consistent with it.", "In our tests on 16 gaps under 4 eV, HSE06 with the coupling was 0.2 eV narrower than measured on average, and it can be 1 eV narrower in an ionic crystal."], "structure": {"origin_choice": 2, "cell": {"a": 8.551, "c": 6.709}, "sites": [["Ba", "2a", 0.25, 0.25, 0], ["Al", "2c", 0.75, 0.25, 0], ["Al", "2d", 0.75, 0.25, 0.5], ["Te", "8m", 0.0821, 0.9179, 0.2513]], "relaxed_in": "r²SCAN+rVV10", "starting_structure": "a measured one from the Crystallography Open Database"}, "values": {"band_gap_eV": 2.26, "gap_type": "direct", "valence_top_at": "Γ", "conduction_bottom_at": "Γ", "least_direct_gap_eV": 2.26, "band_gap_with_spin_orbit_eV": 2.0, "least_direct_gap_with_spin_orbit_eV": 2.0}, "ground_state": {"method": "r²SCAN+rVV10", "program": "dft", "energy_above_hull_meV_per_atom": 0, "band_gap_eV": 1.93, "band_gap_with_spin_orbit_eV": 1.69, "magnetic_order": "none"}, "run_times": {"this_property": ["HSE06 single point with band energies (14 atoms, 36 k-points, bands at 1 k-point): 29 s on 16 vCPUs (AMD EPYC).", "HSE06 single point (14 atoms, 8 k-points): 6 s on 16 vCPUs (AMD EPYC).", "HSE06+SOC single point (14 atoms, 8 k-points): 52 s on 16 vCPUs (AMD EPYC).", "Together these used 23 vCPU-minutes."]}}